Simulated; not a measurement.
{"subject": "A step of wet etching: the Si–P bond of SiH₂(OH)–PH₂, attacked in water by HF₂⁻, with 3 further water molecules", "context": "The cluster is a free molecule that stands for one site of phosphorus-doped silicon, with no lattice to hold it. The etchant is met in buffered and dilute HF. Clusters and etchants are crossed systematically, so this needn't be a workable etch, and one step's rate isn't a film's etch rate.", "cluster_smiles": "O[SiH2:1][PH2:2]", "etchant_smiles": "[F-:3].F", "numbered_atoms": "1 is the centre, 2 leaves it, and 3 or an atom like it attacks. Protons on N, O, S and halogens are free to move, so the names are of the starting forms.", "total_charge": -1, "method": {"search": "A learned potential (OrbMol-v2), with a correction for the solvent that we fitted to DFT, searched at random for the complexes, intermediates and saddles, with protons passing directly or by way of the other molecules. It kept only paths on which the named etchant breaks the named bond, though a water may bind the centre too, and which leave the cluster's other bonds whole. So an attack by another of the molecules, on another bond or on a capping group may be faster. Most of that search ran on a quicker network that we taught to copy the potential, which then refined the lowest. All structures are closed shells, so no path by way of radicals, or of the solid's own electrons and holes, was searched.", "structures_and_vibrations": "B3LYP-D4 in PySCF, in a C-PCM continuum of water with SMD's radii (but at least 2 Å for metals), then converged the lowest candidates, followed each saddle downhill to both its ends by relaxations in short steps, and gave the vibrations, by differences of its forces. Its basis is def2-SVP on H to F, and def2-TZVP on heavier atoms without the main groups' f functions, with diffuse functions on N, chalcogens and halogens. Every structure, vibration and energy here is from DFT or beyond. ", "energies": "Final energies are single points by PySCF, in the def2-TZVPD basis with density fitting, in SMD's continuum of water at 25 °C, with SMD18's radii for Br and I and at least 2 Å for each metal. Elements past Kr have def2's scalar-relativistic core potentials, and there is no other relativity, no spin–orbit coupling and no counterpoise correction. The second continuum is C-PCM, with 1.2 times the van der Waals radii (1.32 Å for H, and at least 2.4 Å for metals) and no surface tensions. The values in a vacuum are on the same structures. There most ions with two or more negative charges don't bind their last electrons, which only the basis holds in. CCSD(T) is a composite estimate of its basis limit in a vacuum, with ωB97M-V's solvation energy added: Hartree–Fock in quadruple zeta, MP2's correlation extrapolated from triple and quadruple zeta (both by PySCF), and Psi4's DLPNO-CCSD(T) less its local MP2 in triple zeta, with its normal cut-offs, but for a tight one on pairs and looser ones on triples. The bases are jun-cc-pV(n+d)Z for H, B to F and Al to Cl, cc-pwCVnZ for the d block, and aug-cc-pwCVnZ less its highest diffuse shell for the heavier p block, with core potentials from Cu on. The d block's outer cores and the heavier p block's d shells are correlated, and other cores are frozen. On 14 small reactions of ours, the local approximation was 0.014 eV (0.6% of their mean size) from canonical CCSD(T) on average, and at most 0.04 eV (3%), and bound every complex a little too weakly.", "charges_and_bond_orders": "Charges, Wiberg's bond orders (both in intrinsic atomic orbitals) and frontier levels are ωB97M-V's in SMD. Atoms are numbered by their lines in that point's own structure, and angles are in degrees.", "free_energies": "A free energy adds to each method's energy the zero-point and thermal terms of a rigid rotor and harmonic oscillator, with Grimme's free-rotor entropy for soft modes, at 1 mol/L. Each state is the lowest arrangement that was found for it, with no symmetry number or entropy of conformers, so values are for one bond. Changes of conformer and of hydrogen bonds, the moves of protons away from an intermediate's centre or within the reactants' and products' complexes, and a metal's uptake of water are all taken to be fast.", "barriers_and_rates": "The barrier is the largest rise in free energy along the path, from the separate reactants, their complex, or any intermediate that is reached before that rise's top. B3LYP-D4, with estimated thermal terms, judges which minima off the path are so reached. But where such a minimum seemed deep enough to raise the barrier, and its way in lay within about 30 kJ/mol of that top, ωB97M-V at 25 °C settles it for all methods. Every method's barrier is along the path that is lowest by ωB97M-V, which needn't be its own lowest. Rates are Eyring's, with no tunnelling or recrossing. The continuum is that of pure water at 25 °C at every temperature, which is a rough stand-in for a hot or concentrated bath, and its own entropy is counted in the energy. Bringing molecules together costs a gas's entropy here, so a barrier from the separate reactants probably grows too fast with temperature, by roughly 15 kJ/mol in 100 K, and these rates give no reliable activation energy."}, "known_errors": "These calculations missed their check against measurements, in every method. On 31 measured rates of molecules in water, ωB97M-V's barriers are 13 kJ/mol (17%) off on average, which is over a hundredfold in rate. It orders 49 of 53 clearly different pairs of molecules' rates rightly, but its differences are about as far off as the measured ones are large. Against 19 etch rates of Si, Ge and their compounds, each taken as one site's barrier, it's 27 kJ/mol (30%) off, and orders only 16 of 21 clear pairs rightly, so it doesn't predict selectivities. Its 22 activation energies are 30 kJ/mol (51%) too low on average. No molecule tested an oxidation, fluoride's attack on Si, or any bond of Si or Ge but Si–O, and nothing tested HfO₂, ZrO₂, a low-k film or any III–V compound but AlN. In our own tests, three new searches in place of the one, with an earlier and less thorough way of following them up, moved 102 barriers by 4 kJ/mol (6%) on average, 13 of them by over 10, and by at most 26. Converging and vibrating the structures again in a triple-zeta basis on every atom moved 21 smaller cases' barriers by 1.2 kJ/mol (1.4%) on average, and by at most 4. The forces leave out the grid's response. Adding it, on a finer grid, moved 34 structures' free energies by 0.3 kJ/mol on average (0.4% of a typical barrier), and by at most 3.", "separate_reactants": {"about": "The zero of every level is the cluster alone at 1 mol/L, and the etchant together with its waters at 1 mol/L, each in the continuum. The etchant's waters are arranged as in a further search, for forms with fewer hydrogen bonds, whose softer vibrations lower the free energy. ", "cluster": {"centre": "Si2", "centre's_charge": 1.01, "centre's_neighbours": [{"atoms": "Si2–P3", "group": "PH₂, which leaves", "length_ang": 2.26, "bond_order": 0.98, "charge": -0.17}, {"atoms": "Si2–O1", "group": "OH", "length_ang": 1.663, "bond_order": 0.74, "charge": -0.91, "hydrogen_bonds_accepted": 0, "angle_from_the_leaving_atom": 115}, {"atoms": "Si2–H5", "group": "H", "length_ang": 1.486, "bond_order": 0.89, "charge": -0.18, "angle_from_the_leaving_atom": 107}, {"atoms": "Si2–H6", "group": "H", "length_ang": 1.48, "bond_order": 0.92, "charge": -0.16, "angle_from_the_leaving_atom": 109}], "highest_filled_eV": -9.436, "lowest_empty_eV": 1.012}, "etchant_with_its_waters": {"molecules": "HF₂⁻ + 3 H₂O", "highest_filled_eV": -11.33, "imaginary_modes_counted_as_real_per_cm": ["52i"]}}, "mechanism": "associative: the centre takes a new group, and the bond breaks afterwards", "lowest_path_found": [{"point": "the reactants' complex", "molecules": "SiH₅PO + HF₂⁻ + 3 H₂O", "free_energy_at_25_C_kJ_per_mol": {"ωB97M-V": 28.6, "PBE0-D3(BJ)": 23.9, "r²SCAN-D4": 19.6, "LC-ωPBE-D3(BJ)": 31.3, "CCSD(T)": 31.8, "ωB97M-V in C-PCM": 25.9}, "energy_without_thermal_terms_by_ωB97M-V_kJ_per_mol": -35.8, "centre": "Si2", "centre's_charge": 0.99, "centre's_neighbours": [{"atoms": "Si2–P3", "group": "PH₂, which leaves", "length_ang": 2.261, "bond_order": 0.98, "charge": -0.17}, {"atoms": "Si2–O1", "group": "OH", "length_ang": 1.657, "bond_order": 0.74, "charge": -0.89, "hydrogen_bonds_accepted": 2, "angle_from_the_leaving_atom": 115}, {"atoms": "Si2–H10", "group": "H", "length_ang": 1.481, "bond_order": 0.92, "charge": -0.16, "angle_from_the_leaving_atom": 109}, {"atoms": "Si2–H11", "group": "H", "length_ang": 1.486, "bond_order": 0.9, "charge": -0.18, "angle_from_the_leaving_atom": 107}]}, {"point": "held point 1", "what": "No lower saddle was found for this part, in which Si2–F4 forms. In its place this is the structure relaxed with Si2–F4 held apart, from which DFT falls to the bonded side when it's let go.", "force_left_on_that_bond_eV_per_ang": 0.02, "free_energy_at_25_C_kJ_per_mol": {"ωB97M-V": 59.4, "PBE0-D3(BJ)": 54.0, "r²SCAN-D4": 49.7, "LC-ωPBE-D3(BJ)": 57.8, "CCSD(T)": 66.0, "ωB97M-V in C-PCM": 60.8}, "energy_without_thermal_terms_by_ωB97M-V_kJ_per_mol": -3.5, "centre": "Si2", "centre's_charge": 1.01, "centre's_neighbours": [{"atoms": "Si2–P3", "group": "PH₂, which leaves", "length_ang": 2.271, "bond_order": 0.95, "charge": -0.18}, {"atoms": "Si2–O1", "group": "OH", "length_ang": 1.67, "bond_order": 0.74, "charge": -0.92, "hydrogen_bonds_accepted": 0, "angle_from_the_leaving_atom": 108}, {"atoms": "Si2–F4", "group": "F", "length_ang": 3.279, "bond_order": 0, "charge": -0.71, "hydrogen_bonds_accepted": 2, "angle_from_the_leaving_atom": 86}, {"atoms": "Si2–H10", "group": "H", "length_ang": 1.477, "bond_order": 0.92, "charge": -0.17, "angle_from_the_leaving_atom": 111}, {"atoms": "Si2–H11", "group": "H", "length_ang": 1.484, "bond_order": 0.89, "charge": -0.19, "angle_from_the_leaving_atom": 113}]}, {"point": "intermediate 1", "what": "an adduct", "molecules": "SiH₅POF⁻ + HF + 3 H₂O", "free_energy_at_25_C_kJ_per_mol": {"ωB97M-V": 40.2, "PBE0-D3(BJ)": 39.7, "r²SCAN-D4": 35.3, "LC-ωPBE-D3(BJ)": 43.0, "CCSD(T)": 45.7, "ωB97M-V in C-PCM": 29.7}, "energy_without_thermal_terms_by_ωB97M-V_kJ_per_mol": -29.1, "centre": "Si2", "centre's_charge": 1.06, "centre's_neighbours": [{"atoms": "Si2–P3", "group": "PH₂, which leaves", "length_ang": 2.29, "bond_order": 0.91, "charge": -0.22}, {"atoms": "Si2–O1", "group": "OH", "length_ang": 1.87, "bond_order": 0.45, "charge": -0.81, "hydrogen_bonds_accepted": 2, "angle_from_the_leaving_atom": 92}, {"atoms": "Si2–F4", "group": "F", "length_ang": 1.763, "bond_order": 0.43, "charge": -0.69, "hydrogen_bonds_accepted": 0, "angle_from_the_leaving_atom": 90}, {"atoms": "Si2–H10", "group": "H", "length_ang": 1.488, "bond_order": 0.88, "charge": -0.22, "angle_from_the_leaving_atom": 121}, {"atoms": "Si2–H11", "group": "H", "length_ang": 1.487, "bond_order": 0.88, "charge": -0.21, "angle_from_the_leaving_atom": 118}]}, {"point": "saddle 1", "what": "Between the two ends of its descents, Si2–P3 breaks and H16 moves from F4 to P3.", "unstable_mode_per_cm": "382i", "that_mode_mostly_changes": ["P3–H16", "F4–H16"], "free_energy_at_25_C_kJ_per_mol": {"ωB97M-V": 48.4, "PBE0-D3(BJ)": 42.2, "r²SCAN-D4": 32.9, "LC-ωPBE-D3(BJ)": 52.0, "CCSD(T)": 54.0, "ωB97M-V in C-PCM": 37.5}, "energy_without_thermal_terms_by_ωB97M-V_kJ_per_mol": -15.1, "centre": "Si2", "centre's_charge": 1.25, "centre's_neighbours": [{"atoms": "Si2–P3", "group": "PH₂, which leaves", "length_ang": 2.572, "bond_order": 0.53, "charge": -0.2}, {"atoms": "Si2–O1", "group": "OH", "length_ang": 1.673, "bond_order": 0.71, "charge": -0.9, "hydrogen_bonds_accepted": 1, "angle_from_the_leaving_atom": 91}, {"atoms": "Si2–F5", "group": "F", "length_ang": 1.711, "bond_order": 0.46, "charge": -0.67, "hydrogen_bonds_accepted": 0, "angle_from_the_leaving_atom": 177}, {"atoms": "Si2–H10", "group": "H", "length_ang": 1.482, "bond_order": 0.86, "charge": -0.22, "angle_from_the_leaving_atom": 86}, {"atoms": "Si2–H11", "group": "H", "length_ang": 1.484, "bond_order": 0.85, "charge": -0.23, "angle_from_the_leaving_atom": 84}], "other_changing_bonds": [{"atoms": "P3–H16", "length_ang": 1.765, "bond_order": 0.49}, {"atoms": "F4–H16", "length_ang": 1.121, "bond_order": 0.41}]}, {"point": "the products' complex", "molecules": "SiH₃OF₂⁻ + H₃P + 3 H₂O", "free_energy_at_25_C_kJ_per_mol": {"ωB97M-V": -74.5, "PBE0-D3(BJ)": -53.5, "r²SCAN-D4": -68.7, "LC-ωPBE-D3(BJ)": -58.8, "CCSD(T)": -69.8, "ωB97M-V in C-PCM": -80.3}, "energy_without_thermal_terms_by_ωB97M-V_kJ_per_mol": -139.9, "centre": "Si2", "centre's_charge": 1.44, "centre's_neighbours": [{"atoms": "Si2–P3", "group": "PH₃, which leaves", "length_ang": 4.604, "bond_order": 0, "charge": 0.04}, {"atoms": "Si2–O1", "group": "OH", "length_ang": 1.691, "bond_order": 0.68, "charge": -0.89, "hydrogen_bonds_accepted": 1}, {"atoms": "Si2–F4", "group": "F", "length_ang": 1.797, "bond_order": 0.41, "charge": -0.65, "hydrogen_bonds_accepted": 1}, {"atoms": "Si2–F5", "group": "F", "length_ang": 1.73, "bond_order": 0.46, "charge": -0.68, "hydrogen_bonds_accepted": 0}, {"atoms": "Si2–H10", "group": "H", "length_ang": 1.485, "bond_order": 0.84, "charge": -0.26}, {"atoms": "Si2–H11", "group": "H", "length_ang": 1.485, "bond_order": 0.85, "charge": -0.25}]}], "barrier": {"at_25_C_kJ_per_mol": {"ωB97M-V": 59.4, "PBE0-D3(BJ)": 54.0, "r²SCAN-D4": 49.7, "LC-ωPBE-D3(BJ)": 57.8, "CCSD(T)": 66.0, "ωB97M-V in C-PCM": 60.8}, "range_over_the_methods_kJ_per_mol": 16.3, "that_range_as_percent_of_ωB97M-V's_barrier": 27, "by_ωB97M-V_it_runs": "from the separate reactants to held point 1", "its_parts_by_ωB97M-V_kJ_per_mol": {"energy_in_a_vacuum": -8.6, "the_continuum": 5.1, "zero_point_energy": 5.7, "thermal_enthalpy": -5.1, "minus_T_times_entropy": 62.3}, "the_same_rise_by_the_structures'_B3LYP-D4_kJ_per_mol": 58.8}, "rates": [{"celsius": 25, "barrier_by_ωB97M-V_kJ_per_mol": 59.4, "log10_of_the_rate_per_second_with_1_mol_per_L_of_etchant": {"ωB97M-V": 2.4, "PBE0-D3(BJ)": 3.3, "r²SCAN-D4": 4.1, "LC-ωPBE-D3(BJ)": 2.7, "CCSD(T)": 1.2, "ωB97M-V in C-PCM": 2.1}, "log10_of_the_dilute_rate_constant_from_the_separate_reactants_by_ωB97M-V_L_per_mol_s": 2.4}, {"celsius": 80, "barrier_by_ωB97M-V_kJ_per_mol": 70.7, "log10_of_the_rate_per_second_with_1_mol_per_L_of_etchant": {"ωB97M-V": 2.4, "PBE0-D3(BJ)": 3.2, "r²SCAN-D4": 3.8, "LC-ωPBE-D3(BJ)": 2.6, "CCSD(T)": 1.4, "ωB97M-V in C-PCM": 2.2}}], "net_reaction": {"about": "That bond's reaction with the neutral reagent, between separate molecules in the continuum with no explicit water, each at 1 mol/L but for water, which is pure. Against eight measured equilibria, ωB97M-V's net reactions are 28 kJ/mol (109%) too favourable for the four in which HF replaces a borate's OH, and 6 (47%) off on average for the rest. Against the NBS tables (Wagman et al., J. Phys. Chem. Ref. Data 11, Suppl. 2, 1982), ωB97M-V in SMD hydrates a lone HF 14 kJ/mol (43%) too weakly, and a water 4 kJ/mol (16%) too strongly, which by itself makes the side with HF too high.", "smiles": "F + O[SiH2]P >> O[SiH2]F + P", "free_energy_at_25_C_kJ_per_mol": {"ωB97M-V": -122.3, "PBE0-D3(BJ)": -104.7, "r²SCAN-D4": -118.5, "LC-ωPBE-D3(BJ)": -111.8, "CCSD(T)": -119.6, "ωB97M-V in C-PCM": -125.1}, "energy_without_thermal_terms_by_ωB97M-V_kJ_per_mol": -116.3}, "other_saddles_or_held_points": {"about": "These are the structures' own B3LYP-D4 energies, with no thermal terms, above the reactants' complex. None is on the paths above.", "list": [{"between": ["the products' complex", "an adduct"], "is_a_saddle": true, "energy_kJ_per_mol": 31.3, "changing_bonds_ang": ["Si–P 2.48"]}, {"between": ["the products' complex", "an intermediate with the bond broken and a new group on the centre"], "is_a_saddle": true, "energy_kJ_per_mol": 41.2, "changing_bonds_ang": ["O–H 1.19", "P–H 1.79"]}, {"between": ["intermediate 1", "an intermediate with the bond broken and a new group on the centre"], "is_a_saddle": true, "energy_kJ_per_mol": 56.0, "changing_bonds_ang": ["Si–P 3.07"]}, {"between": ["intermediate 1", "an adduct"], "is_a_saddle": true, "energy_kJ_per_mol": 60.3, "changing_bonds_ang": ["P–H 1.66", "F–H 1.21"]}]}, "starts_in_the_search": 8793, "doubts": ["Some of these results are doubtful; see the notes after them."], "series": ["SiH₂(OH) bound to a dopant, in which what changes is the group that leaves", "SiH₂(OH)–PH₂ with each etchant"], "structures_ang": {"the separate cluster": ["O -0.618 0.122 1.534", "Si -0.725 0.323 -0.113", "P 1.170 -0.097 -1.269", "H -0.340 -0.743 1.875", "H -1.784 -0.552 -0.681", "H -1.094 1.745 -0.291", "H 2.025 0.583 -0.359", "H 1.367 -1.383 -0.695"], "the reactants' complex": ["O -0.350 0.667 0.485", "Si -0.645 2.266 0.798", "P 0.383 3.712 -0.604", "F 1.043 -3.050 0.405", "F -0.031 -2.906 -1.611", "O -0.728 -1.695 2.026", "O 2.232 -0.565 0.466", "O -1.002 -0.427 -1.824", "H -0.629 0.280 -0.401", "H -0.149 2.509 2.172", "H -2.101 2.552 0.730", "H -0.063 3.055 -1.785", "H 1.640 3.049 -0.556", "H -0.106 -2.252 1.511", "H -0.655 -0.821 1.593", "H 0.492 -2.993 -0.640", "H 1.905 -1.489 0.455", "H 1.408 -0.039 0.498", "H -0.681 -1.361 -1.777", "H -1.962 -0.492 -1.939"], "held point 1": ["O 2.073 -0.182 -3.406", "Si 1.367 0.252 -1.957", "P 0.174 -1.524 -1.197", "F 0.659 1.655 0.922", "F -2.835 0.118 1.723", "O -1.707 1.697 0.356", "O -0.961 -1.698 2.706", "O 1.466 -0.483 2.071", "H 1.492 -0.420 -4.144", "H 2.515 0.537 -1.073", "H 0.532 1.463 -2.149", "H -0.748 -0.759 -0.438", "H -0.644 -1.565 -2.361", "H -2.332 0.819 1.099", "H -0.682 1.679 0.582", "H -1.782 1.419 -0.570", "H -0.094 -1.291 2.472", "H -1.626 -1.070 2.360", "H 1.956 -0.998 1.413", "H 1.177 0.352 1.593"], "intermediate 1": ["O 0.639 0.342 -0.466", "Si -0.335 -0.432 -1.862", "P -1.127 1.611 -2.527", "F -1.175 -1.207 -3.204", "F 2.429 1.834 -0.944", "O -0.114 -1.021 3.077", "O 1.687 -1.628 1.097", "O -0.922 1.193 1.657", "H 1.625 1.181 -0.733", "H -1.078 -1.267 -0.878", "H 0.970 -0.881 -2.412", "H -2.471 1.232 -2.787", "H -1.389 2.164 -1.247", "H 1.387 -0.908 0.482", "H -0.761 -1.741 3.122", "H -0.736 0.399 2.218", "H 2.601 -1.402 1.325", "H 0.558 -1.319 2.413", "H 0.071 0.726 0.246", "H -1.860 1.125 1.424"], "saddle 1": ["O -0.570 -0.953 0.358", "Si -0.723 -1.750 -1.106", "P 1.663 -1.055 -1.766", "F 2.759 1.512 -1.069", "F -2.333 -2.210 -0.750", "O -2.540 0.598 1.397", "O 1.341 0.802 1.219", "O -0.683 2.510 2.064", "H -1.885 -0.047 1.025", "H -0.249 -3.148 -1.222", "H -1.107 -0.985 -2.318", "H 2.588 -2.020 -1.292", "H 1.759 -1.382 -3.142", "H -2.928 0.151 2.164", "H -0.824 3.275 1.486", "H 2.386 0.521 -1.436", "H 1.850 1.192 0.480", "H 0.217 -0.389 0.562", "H -1.420 1.885 1.847", "H 0.697 1.494 1.499"], "the products' complex": ["O -0.976 1.360 0.194", "Si -1.925 0.619 1.382", "P 0.157 -0.226 -2.637", "F -1.966 -0.902 0.425", "F -1.893 2.073 2.320", "O 2.482 -0.690 0.117", "O 1.610 1.881 0.912", "O 0.270 -2.399 0.419", "H -0.800 0.812 -0.595", "H -1.239 -0.129 2.466", "H -3.403 0.684 1.263", "H -0.431 -0.242 -3.929", "H 0.425 -1.618 -2.594", "H 0.660 1.791 0.653", "H 2.192 0.208 0.391", "H 1.691 -1.260 0.237", "H 1.960 2.584 0.345", "H 1.450 0.148 -3.084", "H -0.563 -1.873 0.424", "H 0.300 -2.821 1.291"]}, "notes_on_the_results": {"doubts": ["The highest point of the climb is held point 1, and no saddle, so the barrier is only a rough one."]}, "run_times": ["search by a learned potential (OrbMol-v2) plus a model of solvation, 2 runs (12 to 20 atoms): 333 to 1,115 s each on 16 vCPUs (AMD EPYC).", "convergence of saddles, with the descents to their ends, by B3LYP-D4 in C-PCM water, in PySCF, 6 runs (20 atoms): 277 to 691 s each on 8 vCPUs (AMD EPYC).", "relaxation of the lowest candidates by B3LYP-D4 in C-PCM water, in PySCF, 3 runs (20 atoms): 231 to 275 s each on 8 vCPUs (AMD EPYC).", "vibrations by B3LYP-D4 in C-PCM water, in PySCF, 5 runs (20 atoms): 248 to 345 s each on 16 vCPUs (AMD EPYC).", "search by a learned potential (OrbMol-v2) plus a model of solvation, 4 runs (2 to 8 atoms): 11 to 99 s each on 4 vCPUs (AMD EPYC).", "relaxation of the lowest candidates by B3LYP-D4 in C-PCM water, in PySCF, 5 runs (2 to 12 atoms): 12 to 105 s each on 4 vCPUs (AMD EPYC, Intel Xeon).", "vibrations by B3LYP-D4 in C-PCM water, in PySCF, 5 runs (2 to 12 atoms): 7 to 189 s each on 4 vCPUs (AMD EPYC, Intel Xeon).", "def2-TZVPD single points in PySCF, in four functionals in SMD water, and in ωB97M-V also in C-PCM and a vacuum, 10 runs (2 to 20 atoms): 11 to 402 s each on 4 vCPUs (AMD EPYC, Intel Xeon)."]}